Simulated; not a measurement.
{"formula": "Fe", "space_group": "Fm-3m", "property": "phonon-limited electrical resistivity", "method": {"name": "An attempt at harmonic phonons and their coupling to each spin's electrons by linear response in PBEsol, without spin–orbit coupling", "program": "dft", "known_error": "It leaves out magnons and disorder of the spins, and in our tests it gave 0.24 to 0.79 times the measured resistivities of seven magnets that are ordered at 300 K, and Fe's current a polarisation of 21%, against 77% measured in a film (arXiv:2412.20531)."}, "notes": ["It's in PBEsol since the DFT code's linear response in r²SCAN doesn't take magnets.", "The remaining notes are on the crystal's structure and ground state.", "A real form can lie above another if it is made at high pressure or temperature. DFT can also misrank two forms, as r²SCAN puts rutile above anatase, and hcp Co above bcc.", "r²SCAN can give a metal moments that are too large, or that the real one lacks, and can choose the wrong order."], "caution": "The crystal's structure or ground state is in some doubt; see the notes after the results.", "values": {"resistivity_300K_microohm_cm": null}, "structure": {"cell": {"a": 3.649}, "sites": [["Fe", "4a", 0, 0, 0]], "relaxed_in": "r²SCAN", "starting_structure": "a measured one from the Crystallography Open Database"}, "ground_state": {"method": "r²SCAN", "program": "dft", "energy_above_hull_meV_per_atom": 102, "magnetic_order": "ferromagnetic"}, "notes_on_the_results": {"notes": ["No value is given. PBEsol loses its moments, so the response would be of another state than the ground state's. Either state may be the real one.", "The remaining notes are on the crystal's structure and ground state.", "Another structure of this formula, a measured one (COD 9006587) in space group Im-3m, lies 102 meV per atom below the crystal."]}, "run_times": {"this_property": ["PBEsol single point (1 atom, 9×9×9 k-mesh, spin-polarised): 4 s on 4 vCPUs (AMD EPYC).", "PBEsol relaxation, 4 runs (1 atom): from 4 s (21×21×21 k-mesh, 4 steps) to 11 s (27×27×27 k-mesh, spin-polarised, 4 steps) on 4 vCPUs (AMD EPYC), summing to 33 s.", "Together these used 2.5 vCPU-minutes."]}}